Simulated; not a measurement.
{"formula": "Ba2Nb5O9", "space_group": "P4/mmm", "property": "dilute substitutional solute", "of": {"solute": "Si"}, "method": {"name": "r²SCAN supercell, relaxed in a fixed cell and corrected for its strain", "program": "dft", "known_error": "In pure non-magnetic metals, plain r²SCAN missed 22 measured heats of solution by 0.13 eV on average and up to 0.5, 32 changes of volume by 0.6 Å³ and up to 3.8, with transition metals' the worst, and 18 bindings with a vacancy by 0.07 eV and up to 0.2, and all three heats at saturation were 0.3 to 0.7 eV too high; no compound was checked."}, "notes": ["One atom of Si took the place of one of Nb or Ba or O in a supercell of 80 atoms that repeats every 9.3 Å, and the atoms were relaxed in the fixed cell. Each of eight unlike sites was calculated.", "An element's sites are numbered in the order in which the structure lists them."], "values": {"replaces": "Nb", "site": ["Nb", "1c", 0.5, 0.5, 0], "heat_of_solution_from_its_element_eV": 0.67, "chemical_potential_of_the_replaced_atom_for_that_heat_from_its_element_eV": -0.64, "heat_of_solution_at_saturation_eV": 1.87, "change_of_volume_Å3_per_solute_atom": 1.7}, "structure": {"cell": {"a": 4.179, "c": 12.246}, "sites": [["Ba", "2g", 0, 0, 0.1681], ["Nb", "1c", 0.5, 0.5, 0], ["Nb", "2e", 0, 0.5, 0.5], ["Nb", "2h", 0.5, 0.5, 0.337], ["O", "1b", 0, 0, 0.5], ["O", "2f", 0, 0.5, 0], ["O", "2h", 0.5, 0.5, 0.1606], ["O", "4i", 0, 0.5, 0.3273]], "relaxed_in": "r²SCAN", "starting_structure": "a measured one from the Crystallography Open Database"}, "ground_state": {"method": "r²SCAN", "program": "dft", "energy_above_hull_meV_per_atom": 0, "magnetic_order": "none"}, "notes_on_the_results": {"notes": ["Its heat of solution on Nb1 is 0.67 eV, counted from Si (space group Fd-3m). That is for the growth of the host that favours the solute most, with a chemical potential, counted from the element at 0 K, of −0.64 eV for Nb, in equilibrium with solid BaNb₈O₁₄ from the Materials Project and solid Ba₉Nb₁₀O₃₀ from the Materials Project. The heat would be 2.06 eV on Nb2, 2.08 eV on Nb3, 3.18 eV on Ba, 4.21 eV on O2, 4.47 eV on O4, 4.62 eV on O3 and 4.71 eV on O1, in the growth that favours each. So those differences needn't be site preferences. The Si prefers the site of Nb1 to that of Ba by 2.50 eV where the host is grown poorest in Nb or Ba, and the site of Nb1 to that of O2 by 2.90 eV where it is poorest in O. At saturation the heat on Nb1 is 1.87 eV, with chemical potentials, counted from the elements at 0 K, of −1.09 eV for Si and −0.53 eV for Nb, in equilibrium with solid Nb₅Si₃ from the Materials Project, solid Ba₄Nb₁₄O₂₃ from the Materials Project and solid BaSiO₃ from the Materials Project. The higher the heat at saturation, the less dissolves.", "With the Si on Nb1, relaxing moves the nearest atoms: 6 O by between 0.40 Å inwards and 0.27 Å outwards. The Si ends 0.56 Å off the site, and as nearest neighbours has 4 O at 1.67 Å. By the cell's stress and the host's bulk modulus, each atom of Si would swell the crystal by 1.7 Å³, or 13% of a mean atom's volume. The Si itself has next to no moment. The cell has a net moment of 0.88 μB. The host's largest moments, up to 0.28 μB, are on 1 Nb at 4.2 Å from the solute's site. The heat is that of this magnetic state, though a real metal may screen such moments, and the functional may overstate them.", "On Nb2 the Si would change the volume by −3.6 Å³, and has 4 O at 1.79 to 2.66 Å. On Nb3 it would change the volume by −10.0 Å³, and has 5 O at 1.73 to 1.88 Å. On Ba it would change the volume by −0.7 Å³, ends 1.06 Å off the site, and has 3 O at 1.78 to 1.90 Å. On O2 it would change the volume by +17.8 Å³, and has 2 Nb at 2.28 Å.", "No site between the atoms was calculated. Each cell was relaxed again after the Si had been pushed 0.3 Å off its place, so that no symmetry could hold it. That lowered the cell's energy by 0.88 eV for the lone Si on Nb1, 0.24 eV for the lone Si on Nb2 and 0.60 eV for the lone Si on O1, and the results above are for those forms. A lower form may still have been missed. Zero-point motion and the entropy of vibrations are left out."]}, "run_times": {"this_property": ["Choice of a supercell: 2 s on 16 vCPUs (AMD EPYC).", "r²SCAN single point, 24 runs: from 27 s (16 atoms, 720 k-points) to 8.9 min (80 atoms, 144 k-points) on 16 vCPUs (AMD EPYC), summing to 76 min.", "r²SCAN single point (80 atoms, 144 k-points, spin-polarised): 7.2 min on 32 vCPUs (AMD EPYC).", "r²SCAN relaxation in a fixed cell, 28 runs (80 atoms, 18 k-points): from 39 s (4 steps) to 3.4 min (spin-polarised, 7 steps) on 16 vCPUs (AMD EPYC), summing to 39 min.", "Together these used 35 vCPU-hours.", "Its runs, timed or not, include those on the perfect crystal, but not any shared ones behind its elements' energies and its competing phases."]}}